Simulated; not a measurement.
{"formula": "CsMnBr3", "space_group": "P6_3/mmc", "property": "altermagnetism and spin splitting", "method": {"name": "r²SCAN+U+rVV10 (U = 1.7 eV on Mn)", "program": "dft", "known_error": "Its classing of a given order agreed with a second analysis for all 137 antiferromagnets in our tests, so it is as sure as the calculated order and structure."}, "notes": ["These values belong to the calculated collinear order, which may well not be the real one, and another order would have others.", "The remaining notes are on the crystal's structure and ground state.", "In our tests on five chlorides and bromides, the gap in r²SCAN with a U was up to 1.5 eV too narrow.", "r²SCAN+U+rVV10 can choose the wrong magnetic order, or give one to a crystal that really has none."], "caution": "Some of these results are doubtful; see the notes after them.", "structure": {"cell": {"a": 7.565, "c": 6.441}, "sites": [["Cs", "2c", "1/3", "2/3", 0.25], ["Mn", "2a", 0, 0, 0], ["Br", "6h", 0.8359, 0.6718, 0.25]], "relaxed_in": "r²SCAN+U+rVV10 (U = 1.7 eV on Mn)", "starting_structure": "a measured one from the Crystallography Open Database"}, "values": {"is_altermagnet": false, "largest_spin_moment_within_a_sphere_μB": 4.54, "best_other_order_less_best_altermagnet_meV_per_magnetic_atom": -0.3}, "measured": ["Measured: ordered moment 3.3 μB (for Mn, extrapolated to 0 K, by neutron scattering).", "Measured: ordered moment 3.3 μB (for Mn, neutron diffraction)."], "ground_state": {"method": "r²SCAN+U+rVV10", "program": "dft", "energy_above_hull_meV_per_atom": 0, "magnetic_order": "antiferromagnetic"}, "notes_on_the_results": {"notes": ["In the calculated order, spins are opposed in all of the Mn–Mn pairs at 3.22 Å. The real crystal's pattern can be another.", "It isn't an altermagnet, since a translation takes one spin's atoms to the other's, which makes the two spins' bands the same at every k-point. Of the orders that were searched, the best altermagnet lies within 0.5 meV per Mn of it, which is too close to rank. That compares the best order of each sort on the structure and k-points of the search's rougher runs, and so leaves out what each gains by relaxing. The two oppose about the same shares of the near pairs of spins, so a list of orders by those shares may show them as one."]}}